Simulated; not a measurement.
{"formula": "Ba2HfSe2S2", "space_group": "I4/mmm", "property": "point defect", "of": {"defect": "N on S's site"}, "method": {"name": "r²SCAN+rVV10 supercell at one k-point, searched from several starting structures in PBEsol, corrected for its size, and set against HSE06's band edges", "program": "VASP 6.6.1, with our DFT code for the band edges and the permittivity, and pydefect 0.10.1 for the correction", "known_error": "Twenty-four acceptors' levels were 0.26 eV from measured ones on average, and mostly too deep, and localised holes were up to 0.8 eV too deep; formation energies were 0.5 eV off for Schottky and Frenkel pairs, nearly all in halides, and a like calculation of neutral oxygen vacancies was 0.8 eV off."}, "notes": ["Charges from +3 to −1 were calculated, in a supercell of 56 atoms whose images lie 9.9 Å apart. There, at one mean-value k-point, away from Γ, VASP relaxed 14 defect structures with PBEsol, and then, with r²SCAN+rVV10, the best at each charge that the defect held. A relaxation stops, often at its first step in the second functional, once it is predicted to gain under 4 meV more in the first or 8 meV in the second, and that gain is counted. One that runs out of steps may have up to 50 meV left. The size correction (after Kumagai and Oba) uses a static permittivity of 17 to 30 by axis.", "N₂ is taken as no richer than at 1000 K and 1 bar, and all else is at 0 K.", "The remaining notes are on the crystal's structure and ground state.", "With spin–orbit coupling a gap in r²SCAN+rVV10 is usually too narrow, so it needn't be nearer the real one than the gap without."], "caution": "Some of these results are doubtful; see the notes after them.", "structure": {"cell": {"a": 4.939, "c": 16.352}, "sites": [["Ba", "4e", 0, 0, 0.3611], ["Hf", "2a", 0, 0, 0], ["Se", "4e", 0, 0, 0.1644], ["S", "4c", 0, 0.5, 0]], "relaxed_in": "r²SCAN+rVV10", "starting_structure": "a calculated one from the Alexandria database"}, "values": {"host_band_gap_eV": 1.41, "stable_charges": [0, -1], "further_charges_may_be_stable": true, "transition_levels": [{"charges": "0/-1", "above_valence_band_eV": 0.61, "below_conduction_band_eV": 0.8, "kind": "hole localised at the defect"}], "formation_energy_with_fermi_level_at_valence_band_top_eV": {"+3": 2.56, "+2": 1.96, "+1": 2.37, "0": 1.9, "-1": 2.51}, "formation_energy_with_fermi_level_in_mid_gap_eV": 1.81, "growth_for_these_energies": {"favours_the_defect": "most", "chemical_potentials_from_elements_at_0_K_eV": {"N": -1.03, "S": -1.23}, "in_equilibrium_with": ["N₂ gas at 1000 K and 1 bar", "solid BaSe from the Materials Project", "solid Hf₂N₂S (structure by analogy)"]}, "unpaired_electrons": {"0": 1, "-1": 0}, "capture_of_a_carrier": {"charge_before": 0, "captures": "electron", "zero_phonon_line_eV": 0.8, "relaxation_energy_eV": 0.6, "mean_phonon_energy_meV": 18, "huang_rhys_factor": 33.5, "classical_barrier_to_nonradiative_capture_eV": 0.02, "emission_peak_if_radiative_eV": null, "emission_width_at_300_K_eV": null}}, "ground_state": {"method": "r²SCAN+rVV10", "program": "our DFT code", "energy_above_hull_meV_per_atom": 0, "magnetic_order": "none"}, "notes_on_the_results": {"notes": ["Aligned by the mean electrostatic potential, HSE06's valence-band top lies 0.30 eV below r²SCAN+rVV10's, and its conduction-band bottom 0.12 eV above r²SCAN+rVV10's, whose gap is 0.99 eV with the supercell's settings. These values leave out spin–orbit coupling, which narrows the ground state's gap by 0.11 eV. Unless it is said below, a deep level stays put while those edges move, so its depth changes by that edge's shift.", "At the level (0/−1) the hole is localised on and around one S (one with 4 Ba and 2 Hf neighbours). Its energy is taken from the orbital that it empties, in the distorted cell with that orbital filled, since r²SCAN would spread it out, and moves with the valence-band top from r²SCAN to HSE06. It isn't known whether the defect can turn positive, since no starting structure put a second hole into the first one's distortion.", "At a charge of −1, it has 2 Hf at 2.01 Å and 4 Ba at 3.33 to 3.41 Å, where S had 2 Hf at 2.47 Å and 4 Ba at 3.36 Å. At a charge of 0 the defect has the localised hole. 44% of its orbital is on one S, with 36% in all on two Se nearby. The S's 2 bonds to Hf, of 2.87 to 2.99 Å, change by between −0.14 and +0.20 Å, and its 4 bonds to Ba, of 3.18 Å, lengthen by between 0.06 and 0.17 Å. The S moves 0.19 Å relative to those neighbours.", "At a charge of +1 it or the atoms near it can rearrange, but the best such structure that was found misses being stable by 0.47 eV where it comes nearest: it has 1 S at 1.73 Å, 1 Hf at 2.00 Å and 2 Ba at 2.71 Å, where S had 2 Hf at 2.47 Å and 4 Ba at 3.36 Å (of which 2 Ba are now 4.96 Å away and 1 Hf is now 4.05 Å away), and lies 1.9 Å off the site.", "At a charge of 0 the defect can capture an electron from the conduction-band bottom, which frees 0.80 eV. The atoms then move, by 5.0 amu^½ Å in mass-weighted distance, and give 0.60 eV to phonons, so the emission peaks at 0.19 eV. Of that relaxation, 0.17 eV is the correction for the cell's size, mostly for the ions' polarisation beyond it. The motion and its forces are only those within the cell. By the forces that set off that motion, the phonons' mean energy is 18 meV, and so the Huang–Rhys factor is 33. That makes the band 0.25 eV wide at half its height in the cold, and 0.42 eV at 300 K. The two states' parabolas cross 0.02 eV up, which is the classical barrier to capture without light. Any error in HSE06's gap passes into these energies. Stiff modes rule the phonons' mean energy, so the Huang–Rhys factor is a lower bound. By these energies so much of what the capture frees goes to phonons that it would hardly give light, so its peak and width are only for information. In our tests in GaN, this method's emission peaks were 0.15 to 0.9 eV too low.", "Whether the perfect crystal traps a hole as deeply isn't known.", "At a charge of +3, where it isn't stable, the last carriers may be the band's own, which only so small a cell holds near the defect. Only the nearest neighbours are listed, so longer bonds may be left out.", "The remaining notes are on the crystal's structure and ground state.", "At its size, the gap in r²SCAN+rVV10 is typically 20 to 40% too narrow, by our tests, and can be under half the real one."]}, "run_times": {"this_property": ["Our DFT code, r²SCAN single point, 2 runs (7 atoms): 9 s (75 k-points) and 11 s (243 k-points) on 4 vCPUs (AMD EPYC).", "Our DFT code, r²SCAN single point with band energies, 2 runs (7 atoms, 147 k-points): 10 s (bands at 7 k-points) and 16 s (bands at 65 k-points) on 4 vCPUs (AMD EPYC).", "Our DFT code, HSE06 single point with band energies (7 atoms, 72 k-points, bands at 1 k-point): 33 s on 16 vCPUs (AMD EPYC).", "Our DFT code, r²SCAN single point with band energies (7 atoms, 147 k-points, bands at 4 k-points): 15 s on 4 vCPUs (Intel Xeon).", "Our DFT code, r²SCAN DFPT Γ-point phonons, permittivity and Born charges with their ground state (7 atoms, 147 k-points, further k-points of its own for the field's response): 24 s on 16 vCPUs (AMD EPYC).", "pydefect, finite-size charge corrections, 20 runs: 2 to 5 s each on 4 vCPUs, summing to 55 s.", "Its runs, timed or not, include those on the perfect crystal, and any on an element, but not those behind its hull of competing phases."]}}